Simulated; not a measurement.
{"formula": "La6SnBi5", "space_group": "C2/m", "property": "Mössbauer parameters", "of": {"nucleus": "119Sn"}, "method": {"name": "r²SCAN+rVV10", "program": "dft", "known_error": "In our tests its isomer shifts missed 27 measured ones by 0.12 mm/s on average, and its splittings were typically a quarter off, and too large for tin(II)."}, "notes": ["The parameters are for atoms at rest. Velocities are for the γ ray of 23.87 keV. The splitting has the sign of eQVzz, for the excited level's tabulated quadrupole moment Q of −132 mb (Stone, IAEA, INDC(NDS)-0833, 2021).", "The isomer shift is against CaSnO₃ or SnO₂, from the density at the nucleus by a straight line that is fitted to the measured shifts of 27 sites. How well it ranks similar crystals hasn't been tested.", "Spin–orbit coupling is left out, which can move the gradients at and beside Sn and Bi. In our tests it moved some heavy elements' by next to nothing, and Bi's in Bi₂Se₃ by over half."], "caution": "Some of these results are doubtful; see the notes after them.", "structure": {"cell": {"a": 8.103, "b": 14.036, "c": 8.091, "beta": 109.54}, "sites": [["La", "4i", 0.2485, 0, 0.7509], ["La", "8j", 0.2484, 0.1659, 0.2478], ["Sn", "2a", 0, 0, 0], ["Bi", "2d", 0, 0.5, 0.5], ["Bi", "4g", 0, 0.3337, 0], ["Bi", "4h", 0, 0.1681, 0.5]], "relaxed_in": "r²SCAN+rVV10", "starting_structure": "a calculated one from the Alexandria database"}, "values": {"sites": {"Sn": {"isomer_shift_mm_per_s": 2.06, "quadrupole_splitting_mm_per_s": -0.11}}}, "ground_state": {"method": "r²SCAN+rVV10", "program": "dft", "energy_above_hull_meV_per_atom": 50, "magnetic_order": "none"}, "notes_on_the_results": {"notes": ["At Sn, a coarser mesh of k-points changes the quadrupole splitting by 0.03 mm/s.", "So its gradient, in 10²¹ V/m², isn't given as a value: Vzz = +1.36 at 51° to its shortest bond (to La) and η = 0.16.", "By Löwdin's projections, Sn's valence shell holds 1.45 s and 3.17 p electrons, of which the p orbital along the axis of Vzz holds 1.04 electrons, and the two across it 1.06 each on average. These counts move charge from anions to cations, so they compare only between sites with like neighbours, and to about 0.03 electron. In our tests an imbalance of under 0.2 electron followed the gradient poorly. In a few test crystals an s electron was worth about +3.6 mm/s of shift, and a p electron −0.4.", "The remaining notes are on the crystal's structure and ground state.", "Spin–orbit coupling takes the ground state's density of states at the Fermi level from 0.49 to 0.33 per eV per atom."]}, "run_times": {"this_property": ["r²SCAN+rVV10 single point with electric field gradients, 2 runs (12 atoms): 17 s (6×6×6 k-mesh) and 33 s (8×8×8 k-mesh) on 16 vCPUs (AMD EPYC).", "r²SCAN+rVV10 single point (12 atoms, 6×6×6 k-mesh): 30 s on 16 vCPUs (AMD EPYC).", "Together these used 21 vCPU-minutes."]}}